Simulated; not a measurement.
{"formula": "Ti6MnCu", "space_group": "I4/mmm", "property": "magnetic ground state among collinear orders", "method": {"name": "r²SCAN", "program": "dft", "known_error": "On metals with no moment on V to Ni or in an f shell in our tests, it told rightly whether a magnet has a net moment or is an antiferromagnet in 4 of 7, gave moments to 7 of 18 that have no magnetic order, and made weak magnets' moments several times too large. Its competing phases and elements may have used any of our builds. Put on one zero, their energies agreed within 0.13 meV per atom in nine of ten, but about one magnetic run in fifty ended in another state."}, "notes": ["The moments are spins alone, and a site's is that within a sphere whose radius is about 0.4 of its atom's shortest bond.", "A label such as Ti1 counts that element's sites, in the structure's order.", "Plain r²SCAN's moments in the antiferromagnetic metals that we tested were about right where the measured ones are large, but 1 to 2 μB too high where those are about 2 μB or less. Plain r²SCAN also gives moments, small or large, to many metals that have no magnetic order."], "caution": "Some of these results are doubtful; see the notes after them.", "values": {"magnetic_order": "antiferromagnetic", "kind_of_order_is_decided_in_this_method": true, "net_moment_μB_per_formula_unit": 0.0, "site_moments_μB": {"Ti1": [0.53, -0.53], "Ti2": [0.12, -0.12], "Mn": [0.17, -0.17]}, "list_of_orders": [{"order": "the ground state's order (spins opposed in all of the Ti1–Ti1 pairs at 2.98 Å and none at 6.83 Å)", "energy_meV_per_magnetic_atom": -5.8}, {"order": "spins opposed in all of the Ti1–Ti1 pairs at 2.98 Å and all at 6.83 Å (0.4 μB on Ti)", "energy_meV_per_magnetic_atom": -4.6}, {"order": "no moments", "energy_meV_per_magnetic_atom": 0}]}, "structure": {"cell": {"a": 4.223, "c": 13.848}, "sites": [["Ti", "4e", 0, 0, 0.2463], ["Ti", "8g", 0, 0.5, 0.1098], ["Mn", "2a", 0, 0, 0], ["Cu", "2b", 0, 0, 0.5]], "relaxed_in": "r²SCAN", "starting_structure": "a calculated one from the Alexandria database"}, "ground_state": {"method": "r²SCAN", "program": "dft", "energy_above_hull_meV_per_atom": 62}, "notes_on_the_results": {"notes": ["By their coarse meshes of k-points, the list's energies can be several meV off.", "Spins are opposed in all of the Ti1–Ti1 pairs at 2.99 Å and in none at 4.22 Å. The spins form alternating (100) layers, 2.1 Å apart. DFT often gives a metal weak moments that the real one lacks, so this one's may not be real.", "This is the lowest state found from 19 collinear starts. The list's distances and energies, per magnetic atom, are from rougher runs with fewer k-points, on the structure relaxed from parallel spins. With the two compared states relaxed and with the full k-points, this state lies 8.9 meV per magnetic atom below the state without moments. The atoms that count as magnetic here are 1/3 of the Ti."]}}